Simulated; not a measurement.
{"formula": "NiTa3S6", "space_group": "P6_322", "property": "phonon-limited electrical resistivity", "method": {"name": "Harmonic phonons and their coupling to each spin's electrons by linear response in PBEsol, without spin–orbit coupling, and then the Boltzmann equation with the spins held in the ground state's order, whose result our own script scales to the converged plasma energies", "program": "dft", "known_error": "It leaves out magnons and disorder of the spins, and in our tests it gave 0.24 to 0.79 times the measured resistivities of seven magnets that are ordered at 300 K, and Fe's current a polarisation of 21%, against 77% measured in a film (arXiv:2412.20531)."}, "notes": ["The mesh of phonons stands for a supercell 11 Å wide.", "The resistivity that is given without an axis is the inverse of the conductivity's mean over directions, any mean free path is a mean too, and each plasma energy a root mean square.", "Magnons and disorder of the spins are left out. They add to the resistivity and mix the two spins' currents, the more so the nearer the ordering temperature is, which isn't calculated here. Spin–orbit coupling, which mixes the spins, is left out too, and may matter with Ta.", "A magnet's phonons are interpolated plainly, with no correction from the mesh for the Fermi surface, which can put λ a fifth or more off.", "These numbers are for spins that are held in order, which can itself make directions differ. If the real crystal orders only below 300 K, or not at all, then at 300 K its current isn't polarised, and any disordered moments may scatter more than the phonons do.", "It's in PBEsol since we don't run r²SCAN's linear response on magnets.", "The remaining notes are on the crystal's structure and ground state.", "Without a U, r²SCAN can turn an insulating sulfide or selenide with moments into a metal, as r²SCAN did GaV₄S₈ in our tests, though most such metals had no gap in HSE06 either.", "r²SCAN can give a metal moments that are too large, or that the real one lacks, and can choose the wrong order."], "caution": "Some of these results are doubtful; see the notes after them.", "structure": {"cell": {"a": 5.768, "c": 12.02}, "sites": [["Ni", "2c", "1/3", "2/3", 0.25], ["Ta", "2a", 0, 0, 0], ["Ta", "4f", "1/3", "2/3", 0.5028], ["S", "12i", -0.0005, 0.3324, 0.8703]], "relaxed_in": "r²SCAN", "starting_structure": "a calculated one from the Materials Cloud three-dimensional crystals database, as copied in the data set Massive Atomic Diversity"}, "values": {"resistivity_300K_microohm_cm": 120, "resistivity_by_axis_300K_microohm_cm": {"a": 82, "c": 620}, "current_weighted_mean_free_path_300K_nm": 3.2, "size_of_the_currents_spin_polarisation_percent": 0, "carriers_by_spin": {"each": {"plasma_energy_eV": 1.4, "states_at_fermi_level_per_eV_per_atom": 0.19, "electron_phonon_coupling_lambda": 0.37, "transport_electron_phonon_coupling": 0.41}}}, "measured": ["Measured: resistivity 240 μΩ cm (298 K, layered crystal)."], "ground_state": {"method": "r²SCAN", "program": "dft", "energy_above_hull_meV_per_atom": 0, "magnetic_order": "antiferromagnetic"}, "notes_on_the_results": {"notes": ["The values aren't for the structure given, but for the one to which it relaxes again in PBEsol, where its volume is 5.0% smaller. The moments within its atoms' spheres are 34% below the ground state's.", "The two spins conduct alike along every direction, so the current isn't polarised.", "Any mean free path isn't scaled to the converged plasma energies, and its convergence wasn't checked. With an eighth of the points on the mesh for the Fermi surface, the resistivity differs by up to 3%. For any spin that carries much of the current, the full mesh's density of states is within 3% of the converged one. The phonons' own mesh wasn't refined. At q = (0, 0, 0.5) and q = (0.5, 0, 0.5) in the reciprocal axes of the cell that is given, where a distortion would double the primitive cell, the phonons are merely interpolated, so an instability there could be missed."]}, "run_times": {"this_property": ["PBEsol single point (20 atoms, 32 k-points, spin-polarised): 12 s on 4 vCPUs (AMD EPYC).", "PBEsol single point (20 atoms, 405 k-points, spin-polarised): 23 s on 16 vCPUs (AMD EPYC).", "PBEsol relaxation (20 atoms, 147 k-points, spin-polarised, 6 steps): 21 s on 16 vCPUs (AMD EPYC).", "PBEsol DFPT electron–phonon coupling with its ground state and Boltzmann resistivity (20 atoms, 108 k-points, 4-point q-mesh, 2,048-point fine k- and q-mesh, spin-polarised): 1.7 h on 60 vCPUs (Intel Xeon).", "Together these used 104 vCPU-hours."]}}